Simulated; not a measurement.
{"formula": "KNbO3", "space_group": "Pm-3m", "property": "relaxed structure and ground state", "method": {"name": "revPBE+D3", "program": "dft", "in_general": "The crystal is relaxed with density functional theory in a plane-wave PAW code, using revPBE+D3, with spin. That is revPBE, a GGA functional, with the D3(BJ) correction for dispersion forces. DFT starts from a learned potential's guess (PET-MAD or PET-OMat) where that lies near the starting structure, and from the starting structure too where the guess goes far. A few collinear magnetic orders are tried wherever a moment survives, and the relaxation keeps the starting symmetry unless such an order lowers it. All this is at 0 K, for perfectly ordered crystals, without zero-point energy, spin–orbit coupling or a Hubbard U."}, "structure": {"cell": {"a": 4.006}, "sites": [["K", "1a", 0, 0, 0], ["Nb", "1b", 0.5, 0.5, 0.5], ["O", "3c", 0, 0.5, 0.5]], "relaxed_in": "revPBE+D3", "starting_structure": "a calculated one from the Materials Project", "before_relaxation": {"space_group": "Pm-3m", "cell": {"a": 4.09}, "sites": [["K", "1a", 0, 0, 0], ["Nb", "1b", 0.5, 0.5, 0.5], ["O", "3c", 0, 0.5, 0.5]]}}, "values": {"volume_Å3_per_atom": 12.86, "density_g_per_cm3": 4.65, "formation_energy_eV_per_atom": -2.467, "band_gap_eV": 1.58, "least_direct_gap_eV": 2.23, "magnetic_order": "none"}, "measured": ["Measured at an unlisted temperature, in space group Amm2: a = 3.971 Å, b = 5.697 Å and c = 5.720 Å (Katz and Megaw, Acta Crystallographica, 1967; COD 2310011). The relaxed volume is 0.6% smaller. The relaxed crystal is more symmetric than the measured one: its cell's shape differs by strains of up to 1.1%, and its atoms are displaced by up to 0.12 Å."], "notes_on_the_results": {"notes": ["Relaxed KNbO₃: space group Pm-3m, 5 atoms in the primitive cell, 12.86 Å³ per atom, 4.65 g/cm³", "Neighbours: K has 12 O at 2.83 Å [KO₁₂ cuboctahedron]. Nb has 6 O at 2.00 Å [NbO₆ octahedron]. O has 2 Nb at 2.00 Å (180° apart) and 4 K at 2.83 Å. The shortest K–Nb distance is 3.47 Å.", "Formation energy: −2.467 eV per atom, from bcc K (space group Im-3m), bcc Nb (space group Im-3m) and O₂ molecules.", "Magnetism: no moments survive from a start with parallel spins.", "Band gap (revPBE+D3): 1.58 eV, indirect, from R to Γ. The least direct gap is 2.23 eV, at Γ."]}, "run_times": {"this_calculation": ["The learned potential PET-MAD, first guess at the structure, which DFT may not use (5 atoms): 11 s on 4 vCPUs (AMD EPYC).", "revPBE+D3 single point, 2 runs (5 atoms): 2 s (128 k-points, spin-polarised) and 2 s (9×9×9 k-mesh) on 4 vCPUs (Intel Xeon).", "revPBE+D3 relaxation (5 atoms, 128 k-points, 4 steps): 2 s on 4 vCPUs (AMD EPYC).", "revPBE+D3 single point with band energies, 2 runs (5 atoms, 128 k-points): 1 s (bands at 45 k-points) and 1 s (bands at 4 k-points) on 4 vCPUs (AMD EPYC).", "s-dftd3, D3 dispersion energies at several volumes (5 atoms): 1 s on 4 vCPUs (AMD EPYC).", "Together these used 80 vCPU-seconds."]}}